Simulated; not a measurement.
{"formula": "Sn4AsSe3", "space_group": "I4/mmm", "property": "Bader charges", "method": {"name": "r²SCAN+rVV10, with Bader's analysis of the density", "program": "our DFT code", "known_error": "In our tests on over 100 crystals, our DFT code's and VASP's mean charges of an element differed by 0.01 e in the median, and by about 0.3 e at most, in perchlorates, where our DFT code's match a calculation with all the electrons."}, "notes": ["A Bader charge is not an oxidation state: in a salt it's usually smaller, and in an alloy it also counts how the atoms share the space.", "Our own script averages the atoms' charges, and gives any maximum of the density on a bond between two like atoms of a non-metal or metalloid to those atoms.", "Electrons between the atoms, as in an electride, count as an atom's unless the density has a maximum there.", "The values leave out spin–orbit coupling."], "structure": {"cell": {"a": 5.886, "c": 11.925}, "sites": [["Sn", "4c", 0, 0.5, 0], ["Sn", "4e", 0, 0, 0.2415], ["As", "2a", 0, 0, 0], ["Se", "2b", 0, 0, 0.5], ["Se", "4d", 0, 0.5, 0.25]], "relaxed_in": "r²SCAN+rVV10", "starting_structure": "a calculated one from the Alexandria database"}, "values": {"mean_charges_e": {"Sn": 0.86, "As": -0.79, "Se": -0.89}, "mean_basin_volumes_Å3": {"Sn": 23.0, "As": 27.7, "Se": 28.9}}, "ground_state": {"method": "r²SCAN+rVV10", "program": "our DFT code", "energy_above_hull_meV_per_atom": 57, "magnetic_order": "none"}, "run_times": {"this_property": ["Our DFT code, r²SCAN+rVV10 single point with Bader charges (8 atoms, 432 k-points): 28 s on 4 vCPUs (AMD EPYC)."]}}